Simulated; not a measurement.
{"title": "Al(CH₃)₂* → AlCH₃* + CH₃*, at a threefold atom at the trench's edge and the dimer atom that it bears (Ga–CH₃ and As–Al(CH₃)₂) on GaAs(001)-β2(2×4)", "sort": "decomposition of an adsorbed fragment", "process": "epitaxy on GaAs from the vapour, or its doping, pretreatment or contamination", "equation": "Al(CH₃)₂* → AlCH₃* + CH₃*", "surface": "GaAs(001)-β2(2×4): two As dimers on top and one in a trench. It is clean but for the reacting site. The site is a threefold atom at the trench's edge and the dimer atom that it bears (Ga and As), of which the first bears CH₃ and the second Al(CH₃)₂. In the equation, * marks a group on the surface.", "series": [{"series": "decomposition of an adsorbed fragment, as the reaction changes (crystal: GaAs; face: (001)-β2(2×4); cover of the other sites: none; site: a threefold atom at the trench's edge and the dimer atom that it bears; group's atom: the anion; other atom's group: CH₃)", "what_changes": "the reaction", "here": "Al(CH₃)₂* → AlCH₃* + CH₃*, at a threefold atom at the trench's edge and the dimer atom that it bears (Ga–CH₃ and As–Al(CH₃)₂)"}], "method": {"slab": "The slab has 7 atomic layers, and was built at the bulk's r²SCAN+rVV10 lattice constants. Its lowest two layers are held, as is the underside's ending of H on three dangling bonds in four. The top's reconstruction and cover were chosen, and weren't tested against others. For this record DFT relaxed all but the 56 held atoms of the slab's 137 (AlGa₄₄As₅₆C₃H₃₃), in a periodic cell of 15.97 by 15.97 Å at 90° (2.55 nm²) that is 27.5 Å high.", "dft": "Plane-wave PAW DFT in our DFT code, with a cutoff of 510 eV (around which the plane waves fade out), the single k-point (0.25, 0.25), Gaussian smearing of 0.02 eV and a dipole correction. Structures were converged on r²SCAN+rVV10's own forces, to 0.03 eV/Å unless a doubt says otherwise, by our optimiser, in which a learned potential only chooses the next point. Each energy is then a single point with a search for lower electronic states, magnetic ones included. The values in HSE06-D3(BJ), rev-vdW-DF2, RPBE and ωB97M-V are such single points on r²SCAN+rVV10's structures, and not those methods' own minima or saddles. RPBE has no dispersion term, so can put a state that dispersion binds, as it does a large adsorbed molecule, far too high.", "search": "Paths were searched with the potential PET-MAD (PET-MAD-S 1.6, learned from r²SCAN without spin), with D3(BJ) added. From 10 choices of reacting atoms it relaxed 96 poses with the bonds half made, tried to climb from 18 of them to saddles, and drove the bonds from 10 other starts, and found 7 paths, repeats included. The choices were of these sorts: the group's CH₃ moves to a surface As atom that is bonded to its site, and its Al atom bonds to a surface As atom that is bonded to its site; the group's CH₃ moves to a surface As atom that is bonded to its site, and its Al atom bonds to a surface As atom that is two bonds from its site; the group's CH₃ moves to a surface As atom that is bonded to its site, and its Al atom bonds to a surface Ga atom that is two bonds from its site; the group's CH₃ moves to a surface As atom that is two bonds from its site, and its Al atom bonds to a surface As atom that is bonded to its site; the group's CH₃ moves to a surface As atom that is two bonds from its site, and its Al atom bonds to a surface Ga atom that is two bonds from its site; the group's CH₃ moves to a surface As atom that is three or more bonds from its site, and its Al atom bonds to a surface As atom that is bonded to its site; the group's CH₃ moves to a surface As atom that is three or more bonds from its site, and its Al atom bonds to a surface As atom that is two bonds from its site; the group's CH₃ moves to a surface As atom that is three or more bonds from its site, and its Al atom bonds to a surface Ga atom that is two bonds from its site; and 2 more. 2 of the lowest paths were then tried in DFT. The record gives one that runs downhill from the gas if there is one, and otherwise the lowest, preferring those without side reactions. Each saddle has a negative curvature in DFT, and was followed down on both sides. A lower path, or another reaction altogether, may exist. For the product, DFT also began from a like step's form, with this step's elements put in and relaxed on a learned potential.", "zero_point_terms": "They are harmonic, from the vibrations of 16 atoms at and around the reacting bonds, with all the others held. Each is for r²SCAN+rVV10's own states, and needn't suit a method whose value is between others.", "warnings": "The optimiser's points go through the program's interface for dynamics, which can warn of a trajectory's energy whenever the search jumps to an unrelated structure. A real change of electronic state at a given structure shows against its single point, and is then listed as a doubt."}, "known_errors": ["This sort of step missed our check against measurements. Against a barrier that we estimated from the measured lifetime of SiH₃ on Si(001) and an assumed prefactor, with zero-point terms added and the lowest of our mechanisms, r²SCAN+rVV10 was 0.34 eV too low (36% of its size). On the same structures the error was 0.34 eV (37%) in HSE06-D3(BJ), 0.53 eV (56%) in rev-vdW-DF2, 0.40 eV (43%) in RPBE.", "In 94 random steps of this kind, a second search with two to four times the tries found a path more than 0.1 eV lower, or one with no barrier, in 6, where barriers averaged 1.0 eV. Six slower ones hadn't ended, and neither search can find a mechanism that wasn't among its routes.", "On our structures, mostly of non-metals, VASP's single points repeated 133 of r²SCAN+rVV10's barriers to 0.008 eV on average (1% of their mean size), and 159 reaction energies to 0.012 eV (1%). A finer k-mesh moved such values by under 0.01 eV on average (under 1%), and by 0.17 eV at most.", "Energies are electronic ones, extrapolated to no smearing, with no zero-point, thermal or entropy terms and no spin–orbit coupling. They hold for this slab and coverage, and the slab's size wasn't varied for this case."], "doubts": ["Some of these results are doubtful; see the notes after them."], "reacting_bonds": {"site_and_mechanism": "the group's CH₃ moves to a surface Ga atom that is two bonds from its site, and its Al atom bonds to a surface As atom that is bonded to its site", "bonds_to_form": ["C130–Ga17", "Al129–As6"], "bonds_to_break": ["Al129–C130"]}, "outcome": "One saddle was found on the path.", "values": [{"quantity": "barrier", "definition": "The energy of the saddle less that of the surface before the step. The path itself starts 0.11 eV above the latter, and no barrier between those two was calculated.", "eV": {"r²SCAN+rVV10": 1.05, "HSE06-D3(BJ)": 1.12, "rev-vdW-DF2": 1.13, "RPBE": 1.21, "ωB97M-V": 1.09}, "agreement": "The slab's 4 methods with dispersion span 0.08 eV, or 8% of r²SCAN+rVV10's value.", "zero_point_term_to_add_eV": {"r²SCAN+rVV10": -0.01}}, {"quantity": "reverse barrier", "definition": "The energy of the saddle less that of the path's end.", "eV": {"r²SCAN+rVV10": 0.52, "HSE06-D3(BJ)": 0.57, "rev-vdW-DF2": 0.55, "RPBE": 0.65, "ωB97M-V": 0.54}, "agreement": "The slab's 4 methods with dispersion span 0.05 eV, or 10% of r²SCAN+rVV10's value.", "zero_point_term_to_add_eV": {"r²SCAN+rVV10": -0.02}}, {"quantity": "reaction energy", "definition": "The energy of the path's end less that of the surface before the step. It's negative where the step releases energy. The product is the minimum in which this path ends, and may not be the lowest.", "eV": {"r²SCAN+rVV10": 0.53, "HSE06-D3(BJ)": 0.55, "rev-vdW-DF2": 0.58, "RPBE": 0.57, "ωB97M-V": 0.55}, "agreement": "The slab's 4 methods with dispersion agree on the sign, and span 0.05 eV, or 9% of r²SCAN+rVV10's value. RPBE, without dispersion, has the same sign as r²SCAN+rVV10.", "zero_point_term_to_add_eV": {"r²SCAN+rVV10": 0.01}}, {"quantity": "reaction energy to the lowest product found", "definition": "The same equation's energy, to the lowest product found, which DFT relaxed from a form that this or a like step had reached. This case's series take this value. In it As6 is bonded to C130, Ga17, Al129 and Ga16; Al129 is bonded to C134, As4 and As6; C130 is bonded to H131, H133, H132 and As6.", "eV": {"r²SCAN+rVV10": 0.2, "HSE06-D3(BJ)": 0.17, "rev-vdW-DF2": 0.26, "RPBE": 0.33, "ωB97M-V": 0.14}, "agreement": "The slab's 4 methods with dispersion agree on the sign, and span 0.12 eV, or 60% of r²SCAN+rVV10's value. RPBE, without dispersion, has the same sign as r²SCAN+rVV10."}], "rate_constants": {"about": "log₁₀ of rates in s⁻¹ over one saddle at one site, by harmonic transition-state theory. Each takes its method's energies, and r²SCAN+rVV10's quantum vibrations of the atoms that the zero-point terms cover, with those under 50 cm⁻¹ raised to that. The spread is that of the methods with dispersion. It isn't the whole error, since tunnelling, other paths, anharmonic motion and the other atoms' entropy are left out. None is given where a barrier is too low for the theory, or from a molecule that the method binds by under 3kT. They haven't been checked against measurements, and aren't rates of growth or etching.", "tables": [{"of": "From the surface before the step over the saddle.", "rates": [{"celsius": 400, "log10_per_second": {"r²SCAN+rVV10": 4.3, "HSE06-D3(BJ)": 3.8, "rev-vdW-DF2": 3.7, "RPBE": 3.1, "ωB97M-V": 4.0}, "spread_in_decades": 0.6}, {"celsius": 550, "log10_per_second": {"r²SCAN+rVV10": 5.8, "HSE06-D3(BJ)": 5.4, "rev-vdW-DF2": 5.3, "RPBE": 4.8, "ωB97M-V": 5.5}, "spread_in_decades": 0.5}, {"celsius": 700, "log10_per_second": {"r²SCAN+rVV10": 6.8, "HSE06-D3(BJ)": 6.4, "rev-vdW-DF2": 6.3, "RPBE": 5.9, "ωB97M-V": 6.6}, "spread_in_decades": 0.5}]}, {"of": "Backwards from the path's end over the saddle.", "rates": [{"celsius": 400, "log10_per_second": {"r²SCAN+rVV10": 7.9, "HSE06-D3(BJ)": 7.5, "rev-vdW-DF2": 7.6, "RPBE": 6.9, "ωB97M-V": 7.7}, "spread_in_decades": 0.4}, {"celsius": 550, "log10_per_second": {"r²SCAN+rVV10": 8.5, "HSE06-D3(BJ)": 8.2, "rev-vdW-DF2": 8.3, "RPBE": 7.8, "ωB97M-V": 8.4}, "spread_in_decades": 0.3}, {"celsius": 700, "log10_per_second": {"r²SCAN+rVV10": 9.0, "HSE06-D3(BJ)": 8.8, "rev-vdW-DF2": 8.8, "RPBE": 8.4, "ωB97M-V": 8.9}, "spread_in_decades": 0.2}]}]}, "states": {"about": "All of these are r²SCAN+rVV10's, unless a key names another method. An atom's number is its place in the cell, and a bonded neighbour is any atom within about 1.3 times the sum of the covalent radii, which at a saddle can be a mere contact. Energies count from the surface before the step, with any arriving gas far away. An imaginary wavenumber is from DFT's curvature along a direction that the optimiser's model gave, so its size is a lower limit. Bader's charges are left out where their basins were doubtful, and on a slab with covalent bonds between like atoms, where their signs can mislead. Löwdin's are on another scale, and are too positive by the electrons that their orbitals miss, as their mean shows. A slab's gap and edges are those of the whole thin slab at its k-points, surface states and underside included, so they aren't the material's own. Those points omit Γ, so they can overstate even the slab's gap, and serve only to compare states. The dipole is the whole cell's, and is positive where its positive end is on top.", "in_order": [{"state": "the surface before the step", "is": "a minimum", "energy_eV": 0.0, "lengths_Å": {"C130–Ga17": 6.31, "Al129–As6": 3.89, "Al129–C130": 1.95}, "bonded_neighbours_Å": {"As6": "Ga17 2.39, Ga16 2.51, As4 2.49", "Ga17": "As6 2.39, As31 2.40, As35 2.45", "Al129": "C130 1.95, C134 1.95, As4 2.52, As3 2.70", "C130": "H131 1.09, H132 1.09, H133 1.10, Al129 1.95"}, "loewdin_charges_e": {"As6": -0.04, "Ga17": 0.23, "Al129": 0.87, "C130": -0.85, "mean of all atoms": 0.03}, "gap_eV": {"r²SCAN+rVV10": 1.54, "HSE06-D3(BJ)": 1.97}, "band_edges_from_the_vacuum_eV": {"r²SCAN+rVV10": {"highest_filled": -5.15, "lowest_empty": -3.61}, "HSE06-D3(BJ)": {"highest_filled": -5.37, "lowest_empty": -3.4}}, "dipole_e_Å": -0.57}, {"state": "the path's start", "is": "a minimum", "energy_eV": 0.11, "lengths_Å": {"C130–Ga17": 5.03, "Al129–As6": 2.62, "Al129–C130": 1.95}, "other_bonds_since_the_reactants": "As3–Al129 parted"}, {"state": "the saddle", "is": "a saddle", "energy_eV": 1.05, "lengths_Å": {"C130–Ga17": 2.06, "Al129–As6": 2.35, "Al129–C130": 2.44}, "angles_deg": {"Al129–C130–Ga17": 85, "C130–Al129–As6": 92}, "imaginary_wavenumber_per_cm": 130, "bonded_neighbours_Å": {"As6": "Al129 2.35, Ga17 2.44, Ga16 2.48, As4 2.58", "Ga17": "C130 2.06, As31 2.42, As6 2.44, As35 2.49", "Al129": "C134 1.93, C130 2.44, As6 2.35, As4 2.47", "C130": "H131 1.09, H133 1.10, H132 1.11, Ga17 2.06, Al129 2.44"}, "loewdin_charges_e": {"As6": -0.08, "Ga17": 0.25, "Al129": 0.88, "C130": -0.77, "mean of all atoms": 0.03}, "gap_eV": {"r²SCAN+rVV10": 1.39, "HSE06-D3(BJ)": 1.8}, "dipole_e_Å": -0.21, "other_bonds_since_the_reactants": "As3–Al129 parted"}, {"state": "the path's end", "is": "a minimum", "energy_eV": 0.53, "lengths_Å": {"C130–Ga17": 1.96, "Al129–As6": 2.38, "Al129–C130": 4.95}, "bonded_neighbours_Å": {"As6": "Al129 2.38, Ga16 2.49, Ga17 2.56, As4 2.57", "Ga17": "C130 1.96, As31 2.45, As35 2.49, As6 2.56", "Al129": "C134 1.93, As6 2.38, As4 2.38", "C130": "H133 1.09, H132 1.09, H131 1.09, Ga17 1.96"}, "loewdin_charges_e": {"As6": -0.07, "Ga17": 0.33, "Al129": 0.79, "C130": -0.72, "mean of all atoms": 0.03}, "gap_eV": {"r²SCAN+rVV10": 1.46, "HSE06-D3(BJ)": 1.87}, "dipole_e_Å": -0.05, "other_bonds_since_the_reactants": "As3–Al129 parted"}]}, "structures": {"about": "Positions in Å of the reacting groups and the atoms that hold them, with the vacuum along +z. The slab is periodic in its plane, so two bonded atoms may be printed a cell apart. The minima and saddles are r²SCAN+rVV10's.", "the path's start": "As4 8.05 6.72 15.36; As6 8.02 9.25 15.45; Ga16 5.97 9.79 14.07; Ga17 9.61 9.83 13.74; As31 10.15 7.91 12.44; As35 10.10 12.00 12.76; Al129 8.20 7.78 17.61; C130 10.01 7.81 18.33; H131 10.14 8.67 19.00; H132 10.20 6.91 18.91; H133 10.78 7.87 17.55; C134 6.56 7.91 18.64", "the saddle": "As4 8.14 6.81 15.43; As6 7.84 9.36 15.23; Ga16 5.77 9.85 13.95; Ga17 9.93 9.79 14.04; As31 10.16 7.98 12.45; As35 10.12 11.95 12.81; Al129 9.40 8.48 16.75; C130 11.27 9.51 15.59; H131 11.26 10.28 16.37; H132 11.48 8.53 16.05; H133 12.21 9.65 15.03; C134 10.08 8.48 18.56", "the path's end": "As4 8.04 6.69 15.27; As6 8.00 9.26 15.28; Ga16 5.94 9.81 13.99; Ga17 10.20 9.87 14.13; As31 10.15 8.00 12.54; As35 10.08 11.95 12.77; Al129 7.28 7.96 17.13; C130 11.54 9.92 15.57; H131 11.28 10.72 16.26; H132 11.56 8.97 16.10; H133 12.54 10.12 15.16; C134 6.52 7.96 18.91"}, "notes_on_the_results": {"doubts": ["As relaxed, the surface differs from the surface as it was built and described: it has gained 1 As–Al bond."]}, "run_times": ["relaxations with the learned potential PET-MAD and D3(BJ) (137 atoms): 135 s on 8 vCPUs (AMD EPYC).", "search for the step's paths with the learned potential PET-MAD and D3(BJ) (137 atoms): 3,200 s on 16 vCPUs (Intel Xeon).", "r²SCAN+rVV10 relaxation in our DFT code, with the learned potential PET-MAD choosing the steps, 5 runs (137 atoms): 206 to 404 s each on 16 vCPUs (AMD EPYC, AMD EPYC 9755, Intel Xeon).", "r²SCAN+rVV10 single point in our DFT code, with a search for lower electronic states, 8 runs (137 atoms): 339 to 630 s each on 16 vCPUs (AMD EPYC 9755, Intel Xeon, Intel Xeon 6975P-C).", "r²SCAN+rVV10 search for saddles and their ends in our DFT code, with the learned potential PET-MAD choosing the steps (137 atoms): 4,374 s on 16 vCPUs (AMD EPYC).", "rev-vdW-DF2 single point in our DFT code, with a search for lower electronic states, 2 runs (137 atoms): 216 to 344 s each on 16 vCPUs (AMD EPYC, AMD EPYC 9755).", "RPBE single point in our DFT code, with a search for lower electronic states, 2 runs (137 atoms): 299 to 637 s each on 16 vCPUs (Intel Xeon, Intel Xeon 6975P-C).", "HSE06-D3(BJ) single point in our DFT code, with a search for lower electronic states (137 atoms): 40 s on one H100.", "ωB97M-V single point in our DFT code, with a search for lower electronic states (137 atoms): 124 s on one H100.", "a run of our DFT code that needed more memory, 2 runs (137 atoms): 446 to 1,686 s each on 16 vCPUs (AMD EPYC, Intel Xeon).", "HSE06-D3(BJ) single point in our DFT code, with a search for lower electronic states (137 atoms): 1,749 s on 32 vCPUs (AMD EPYC 9755).", "ωB97M-V single point in our DFT code, with a search for lower electronic states (137 atoms): 5,678 s on 32 vCPUs (AMD EPYC 9755).", "rev-vdW-DF2 single points on 2 structures in our DFT code, with a search for lower electronic states (137 atoms): 386 s on 16 vCPUs (AMD EPYC).", "RPBE single points on 2 structures in our DFT code, with a search for lower electronic states (137 atoms): 454 s on 16 vCPUs (Intel Xeon 6975P-C).", "HSE06-D3(BJ) single points on 2 structures in our DFT code, with a search for lower electronic states (137 atoms): 82 s on one H100.", "ωB97M-V single points on 2 structures in our DFT code, with a search for lower electronic states (137 atoms): 253 s on one H100.", "r²SCAN+rVV10 force constants by finite differences in our DFT code, 3 runs (137 atoms): 2,968 to 4,386 s each on 16 vCPUs (AMD EPYC, Intel Xeon).", "search for the lowest product with the learned potential PET-MAD and D3(BJ) (137 atoms): 537 s on 16 vCPUs (AMD EPYC)."]}